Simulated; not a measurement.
{"formula": "AgCuS", "space_group": "Cmcm", "property": "doping limits", "method": {"name": "r²SCAN supercells of the charged native defects, at one k-point, corrected for their size, and set against HSE06's band edges", "program": "VASP 6.6.1, with our DFT code for the band edges and the permittivity, and pydefect 0.10.1 for the correction", "known_error": "Where two crystals' limits differed by 0.75 eV or more, the one with the lower value had reached the higher measured carrier density in 26 of 26 p-type pairs, mostly against three oxides, and 36 of 47 n-type ones, and in wide gaps the limits can be too hopeful by 0.7 eV or more."}, "notes": ["A limit is the Fermi level at which the first of these native defects costs nothing, and says nothing of whether a dopant dissolves or is shallow.", "The remaining notes are on the crystal's structure and ground state.", "r²SCAN puts Cu's and Ag's filled d levels too high, so such a compound's gap is typically 0.6 to 1.1 eV too narrow, and can close."], "caution": "Some of these results are doubtful; see the notes after them.", "values": {"host_band_gap_eV": 1.02, "p_type_limit_above_valence_band_eV": null, "n_type_limit_below_conduction_band_eV": 0.58, "growth_for_these_limits": "the best for each doping", "are_only_lower_bounds": true}, "structure": {"cell": {"a": 3.93, "b": 6.767, "c": 8.273}, "sites": [["Ag", "4a", 0, 0, 0], ["Cu", "4c", 0, 0.4708, 0.25], ["S", "4c", 0, 0.8072, 0.25]], "relaxed_in": "r²SCAN", "starting_structure": "a measured one from the Crystallography Open Database"}, "ground_state": {"method": "r²SCAN", "program": "our DFT code", "energy_above_hull_meV_per_atom": 17, "magnetic_order": "none"}, "notes_on_the_results": {"notes": ["The limits are from vacancies of Ag, Cu and S; interstitial Ag, Cu and S; the antisites S on Ag, S on Cu, Ag on S and Cu on S. Net charges are in brackets, with any spin. With its electrons paired, each is taken at its usual charges, or, if it has none, at growing charges of both signs, up to one that is too great for it, and beyond 4 only as far as its ions' full charges lead. Unpaired electrons are tried where one of those states has a level for them. A listed state needn't be the defect's stable one anywhere in the gap, and at a high charge may include carriers that the host traps beside it. The supercell has 48 atoms, and its images lie 10.4 Å apart. There, at one mean-value k-point, away from Γ, VASP relaxed 37 defect structures with PBEsol, and then, with r²SCAN, each defect's best at each charge that it held. A relaxation stops, often at its first step in the second functional, once it is predicted to gain under 4 meV more in the first or 8 meV in the second, and that gain is counted. One that runs out of steps may have up to 50 meV left. The size correction (after Kumagai and Oba) uses a static permittivity of 11.0 to 13.0 by axis, from our DFT code's perturbation theory with r²SCAN. That functional gives this crystal a direct gap of only 0.43 eV, so the permittivity is a rough one, from a coarse k-mesh that avoids the points of high symmetry.", "Aligned by the mean electrostatic potential, HSE06's valence-band top lies 0.65 eV below r²SCAN's, and its conduction-band bottom 0.04 eV below r²SCAN's, whose gap is 0.42 eV with the supercell's settings. The chemical potentials are bounded by the crystal's competing phases, calculated in our DFT code with r²SCAN at 0 K. Any lower form of its own formula is ignored. These energies put the crystal 17 meV per atom above its competing phases of other formulas, which is within the functional's error, so it is taken as level with them, which narrows the chemical potentials' range or fixes them.", "p-type limit: not settled, since the whole cell rearranged around one form of interstitial Ag (+) and one form of interstitial Cu (+), which might pin first. The structures that did settle put it at −0.57 eV or more, counted from the valence-band top into the gap. Only with the Fermi level at that value would interstitial Ag (+) cost nothing. This is with chemical potentials, counted from the elements at 0 K, of 0.00 eV for Ag, −0.21 eV for Cu and −0.37 eV for S, in equilibrium with elemental Ag, solid Ag₂S from the Materials Project and solid CuS from our own calculations.", "In that growth, with the Fermi level at the valence-band top, the formation energies, in the order in which the donors would pin it, are 0.57 eV for interstitial Ag (+), 1.08 eV for interstitial Cu (+) and 2.76 eV for Ag on S (+). For the S vacancy (2+) and S on Cu (+) there is only a rough estimate from PBEsol, by which each would pin the Fermi level later. Interstitial Ag (+) has 3 S at 2.45 to 2.76 Å, 1 Cu at 2.62 Å and 2 Ag at 2.74 to 2.99 Å, and one Ag atom has moved 1.2 Å away from it.", "n-type limit: 0.58 eV, counted from the conduction-band bottom into the gap. With the Fermi level there, the Ag vacancy (−) costs nothing. This is in the same growth.", "In that growth, with the Fermi level at the conduction-band bottom, the formation energies, in the order in which the acceptors would pin it, are −0.58 eV for the Ag vacancy (−), −0.56 eV for the Cu vacancy (−), 0.75 eV for interstitial S (2−), 0.86 eV for the S vacancy (2−), 1.48 eV for the S vacancy (3−, spin 1/2), 1.81 eV for Cu on S (3−), 2.23 eV for Ag on S (3−), 1.78 eV for Ag on S (2−, spin 1/2), 2.14 eV for Cu on S (2−, spin 1/2), 1.39 eV for Cu on S (−), 1.51 eV for Ag on S (−) and 1.66 eV for interstitial S (−, spin 1/2). Where a defect costs more at a greater charge, by these energies it never takes that charge with the Fermi level in the gap. For a lower form of interstitial S (2−) and a lower form of Ag on S (3−) there is only a rough estimate from PBEsol, by which each would pin the Fermi level later. Around the Ag vacancy (−), its 2 nearest S (at first 2.45 Å away) move about 0.1 Å inwards, and its 4 nearest Cu (at first 2.86 Å away) move by under 0.05 Å on average.", "S on Ag (3+), S on Ag (+), S on Ag (2+), S on Cu (3+), S on Cu (2+), Ag on S (3+), Ag on S (2+) and Cu on S (+) are left out, since each doesn't hold that charge here, and takes electrons from the valence band or from distant atoms. Whether a defect holds a charge was tested only in PBEsol or r²SCAN, so a state that is left out might be held with the Fermi level between r²SCAN's band edge and HSE06's. Ag on Cu and Cu on Ag weren't calculated, being neutral at the ions' usual charges. But such an added ion may take another charge, so a limit may be too hopeful. A hole or an electron in a wide orbital that is made of a band's own states is taken to move with that band's edge from r²SCAN to HSE06. The formation energies above include that change, which is 1.30 eV for Ag on S (+), 0.65 eV for interstitial S (−, spin 1/2), −0.04 eV for Ag on S (2−, spin 1/2) and 0.65 eV for Cu on S (2−, spin 1/2).", "Another form of this crystal is 1 meV per atom lower, so this one may be unstable to a distortion that this supercell can't hold.", "The remaining notes are on the crystal's structure and ground state.", "The crystal's relaxation began in space group Cmc2_1 with 6 atoms in the primitive cell, and ended within 0.03 Å of the higher symmetry of space group Cmcm."]}, "run_times": {"this_property": ["Our DFT code, r²SCAN single point, 2 runs (6 atoms): 13 s (108 k-points) and 27 s (384 k-points) on 4 vCPUs (Intel Xeon).", "Our DFT code, HSE06 single point with band energies (6 atoms, 144 k-points, bands at 4 k-points): 51 s on 16 vCPUs (Intel Xeon).", "Our DFT code, r²SCAN single point with band energies (6 atoms, 180 k-points, bands at 4 k-points): 16 s on 4 vCPUs (Intel Xeon).", "Our DFT code, r²SCAN DFPT permittivity and Born charges with their ground state (6 atoms, 108 k-points): 10 min on 4 vCPUs (Intel Xeon).", "Our DFT code, r²SCAN DFPT Γ-point phonons with their ground state (6 atoms, 108 k-points): 4.6 min on 16 vCPUs (Intel Xeon).", "pydefect, finite-size charge corrections, 52 runs: 1 to 4 s each on 4 vCPUs, summing to 2.1 min.", "Its runs, timed or not, include those on the perfect crystal, and any on an element, but not those behind its hull of competing phases."]}}